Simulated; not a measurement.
{"formula": "GeSe2", "space_group": "I-42d", "property": "point defect", "of": {"defect": "interstitial Ge"}, "method": {"name": "DD-RSH-CAM supercell at one k-point, with the atoms relaxed from where r²SCAN+rVV10 left them after a search in PBEsol, and corrected for its size, with r²SCAN+rVV10's changes of energy in a larger supercell of 96 atoms", "program": "VASP 6.6.1, with our DFT code for the band gap and the permittivities, and pydefect 0.10.1 for the correction", "known_error": "This sort of defect wasn't checked systematically, but donors' levels deeper than 0.1 eV were 0.4 eV from measured ones on average, and anion vacancies' 0.2 eV; those tests had no larger supercell and no relaxation in the hybrid."}, "notes": ["Charges from +4 to −2 were calculated, in a supercell of 48 atoms whose images lie 11.6 Å apart. There, at one mean-value k-point, away from Γ, VASP relaxed 35 defect structures with PBEsol, and then, with r²SCAN+rVV10, the best at each charge that the defect held. A relaxation stops, often at its first step in the second functional, once it is predicted to gain under 4 meV more in the first or 8 meV in the second, and that gain is counted. One that runs out of steps may have up to 50 meV left. The size correction (after Kumagai and Oba) uses a static permittivity of 9.4 to 10.5 by axis.", "Each charge's spin was chosen in PBEsol, at a k-point that splits degenerate levels, so a higher one may be the true one. Only the nearest neighbours are listed, so longer bonds may be left out.", "The remaining notes are on the crystal's structure and ground state.", "The gap in r²SCAN+rVV10 is typically 20 to 30% too narrow, by our tests."], "caution": "Some of these results are doubtful; see the notes after them.", "structure": {"cell": {"a": 5.796, "c": 9.631}, "sites": [["Ge", "4a", 0, 0, 0], ["Se", "8d", 0.2475, 0.25, 0.125]], "relaxed_in": "r²SCAN+rVV10", "starting_structure": "a calculated one from the Materials Project"}, "values": {"host_band_gap_eV": 3.0, "stable_charges": [2, 0, -2], "further_charges_may_be_stable": true, "transition_levels": [{"charges": "+2/0", "above_valence_band_eV": 1.58, "below_conduction_band_eV": 1.42}, {"charges": "0/-2", "above_valence_band_eV": 2.26, "below_conduction_band_eV": 0.74}]}, "ground_state": {"method": "r²SCAN+rVV10", "program": "our DFT code", "energy_above_hull_meV_per_atom": 0, "magnetic_order": "none"}, "notes_on_the_results": {"notes": ["VASP then relaxed the perfect cell and seven of the defect's structures in DD-RSH-CAM, on the same lattice but without dispersion forces. The perfect cell's atoms moved by up to 0.05 Å, which gained 0.39 eV, and the defect's structures were given the same moves beforehand. The valence-band top is the perfect cell's highest level, moved by r²SCAN's step from its k-point to the true top. The gap of 3.00 eV is DD-RSH-CAM's by our DFT code on r²SCAN's structure, plus the 0.25 eV by which relaxing widened it at the cell's k-point. DD-RSH-CAM's share of exact exchange falls from 100% at short range to 14% at long range, which is the inverse of the crystal's electronic permittivity, and is half way between at 0.4 Å.", "With r²SCAN+rVV10, VASP also relaxed the states that are stable or nearly so in a larger supercell, of 96 atoms whose images lie 15.1 Å apart, and corrected them likewise. That changed their energies by −0.03 eV at +2, −0.06 eV at +1, +0.02 eV at 0, +0.07 eV at −1 and +0.18 eV at −2. DD-RSH-CAM wasn't run in that cell, and its energies at those charges are given the same changes.", "As the Fermi level rises through the gap, the defect's charge goes from +2 to 0, then −2. (+2/0) lies 1.58 eV above the valence-band top and 1.42 eV below the conduction-band bottom. It takes more than one electron at once (negative U), and there the charge +1 lies 0.31 eV higher. (0/−2) lies 2.26 eV above the valence-band top and 0.74 eV below the conduction-band bottom. It takes more than one electron at once, but there the charge −1 lies 0.06 eV higher, so near that a negative U isn't shown.", "Counting from the valence-band top, the study from r²SCAN+rVV10's energies, in HSE06's gap of 2.4 eV, has (+2/0) at 1.15 eV; (0/−1) at 1.80 eV; (−1/−2) at 1.81 eV. That puts (+2/0) 1.22 eV, (0/−1) 0.57 eV and (−1/−2) 0.56 eV below HSE06's conduction-band bottom.", "At a charge of +2, it has 6 Se at 2.67 to 3.20 Å. At a charge of 0, it has 2 Se at 2.43 to 2.83 Å and 1 Ge at 2.48 Å, and one Se atom has moved 1.0 Å away from it. At a charge of −2, it has 2 Se at 2.46 Å and 1 Ge at 2.46 Å, and one Se atom has moved 1.1 Å off its site.", "At a charge of +4 it can rearrange, but the best such structure that was found misses being stable by 0.12 eV where it comes nearest: it has 4 Se at 2.43 Å.", "The defect's own relaxation in DD-RSH-CAM gained 0.10 eV at +4, 0.14 eV at +3, 0.04 eV at +2, 0.04 eV at +1, 0.04 eV at 0, 0.05 eV at −1 and 0.06 eV at −2.", "The following capture's numbers are only for information, and aren't settled, since one of its two states isn't counted as stable. At a charge of +1 the defect can capture an electron from the conduction-band bottom, which frees 1.72 eV. The atoms then rearrange, by 44.6 amu^½ Å in mass-weighted distance, and give 0.93 eV to phonons, so the emission peaks at 0.79 eV. Of that relaxation, 0.06 eV is the correction for the cell's size, mostly for the ions' polarisation beyond it. The motion and its forces are only those within the cell. An atom moves by 1.5 Å or more, so that distance is too long if a like site lies nearer. By the forces that set off that motion, the phonons' mean energy is 15 meV, and so the Huang–Rhys factor is 61. That makes the band 0.28 eV wide at half its height in the cold, and 0.52 eV at 300 K. The two states' parabolas cross 0.17 eV up, which is the classical barrier to capture without light. Any error in DD-RSH-CAM's gap passes into these energies. This capture is at the level (+1/0), 1.27 eV above the valence-band top and 1.72 eV below the conduction-band bottom. That isn't among the levels above, since the state at a charge of +1 misses being stable by 0.31 eV where it comes nearest. In that state, with one unpaired electron and 87% of the atoms' spin on one Ge and three Se, it has 6 Se at 2.62 to 3.13 Å, and 3 Se atoms have moved 0.6 to 0.7 Å off their sites.", "At a charge of 0 and −2 at least one starting structure didn't settle, or rearranged the whole cell, and is left out."]}, "run_times": {"this_property": ["Our DFT code, r²SCAN DFPT permittivity and Born charges with their ground state (6 atoms, 5×5×5 k-mesh, 5×5×5 k-mesh for the density and further k-points of its own for the field's response): 29 s on 4 vCPUs (Intel Xeon 6975P-C).", "Our DFT code, RPA@r²SCAN dielectric matrix at one q-point with its ground state (6 atoms, 4 k-points, 675 empty bands, 150 eV screening cutoff): 9 s on 16 vCPUs (AMD EPYC).", "Our DFT code, DD-RSH-CAM single point (6 atoms, 75 k-points): 24 s on 16 vCPUs (AMD EPYC).", "Our DFT code, DD-RSH-CAM's screened stand-in single point with band energies (6 atoms, 75 k-points, bands at 8 k-points): 59 s on 16 vCPUs (AMD EPYC).", "Our DFT code, r²SCAN single point, 2 runs (6 atoms): 5 s (75 k-points) and 11 s (245 k-points) on 4 vCPUs (Intel Xeon 6975P-C).", "Our DFT code, r²SCAN single point with band energies, 3 runs (6 atoms): from 4 s (5×5×5 k-mesh, bands at 4 k-points) to 8 s (75 k-points, bands at 29 k-points) on 4 vCPUs, summing to 18 s.", "Our DFT code, HSE06 single point with band energies (6 atoms, 75 k-points, bands at 8 k-points): 40 s on 16 vCPUs (AMD EPYC).", "Our DFT code, r²SCAN DFPT Γ-point phonons, permittivity and Born charges with their ground state (6 atoms, 5×5×5 k-mesh, 5×5×5 k-mesh for the density and further k-points of its own for the field's response): 64 s on 4 vCPUs (Intel Xeon 6975P-C).", "pydefect, finite-size charge corrections, 44 runs: 2 to 3 s each on 4 vCPUs, summing to 95 s.", "Its runs, timed or not, include those on the perfect crystal, and the semilocal search for the defect's structures."]}}